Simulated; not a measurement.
{"material": "amorphous ZrO₂", "defect": "C in place of O", "method": "These results are calculated by density functional theory, in the hybrid HSE06 unless a key names another functional. The film is modelled by 6 periodic cells, with no surface, which were chosen from 12 for a low energy and a wide gap. First the learned potential PET-MAD-S 1.6 quenched them from the melt at about 70 K/ps, with springs to keep hot anions from pairing. r²SCAN then aged each by keeping whichever of over 100 local disturbances lowered it, and r²SCAN+rVV10 relaxed it to zero stress. Plain r²SCAN then relaxed its atoms once more. Each site is a random O atom of a cell. The film only relaxes about the defect, and isn't melted or annealed with it, so an impurity that was there during growth may be bonded otherwise. Our plane-wave PAW DFT code relaxed each charge at fixed volume and spin, first in r²SCAN (500 eV) from distorted starts and from the neighbouring charges' structures, and then in HSE06 (450 eV) from the best of those, at Γ. Spin–orbit coupling and zero-point motion are left out. Charged cells have Kumagai and Oba's correction, and vertical levels that of Gake et al., both in our own code, with the film's dielectric constants from perturbation theory in r²SCAN, at Γ in one to three of its cells.", "known_error": "In our tests, mostly on vacancies, H and main-group guests in oxides and nitrides, a site's thermodynamic level in HSE06 moved by 0.05 eV in VASP at the same structures (root mean square), by 0.2 in a cell four times as large, and by 0.2 with 60% more starts, which moved a mean of six sites by 0.1. Most hardly moved, and a few by 1 eV or more. Those starts moved HSE06's vertical levels by 0.4 eV, and formation energies in both HSE06 and r²SCAN by 0.2, apart from two sites in Si₃N₄. Where we compared them, HSE06's gaps of such cells lay from about 1.5 eV under measured ones (SiO₂ and AlN) to about 1 over (Nb₂O₅), so whether a level near an edge is in a real film's gap isn't settled.", "check_against_measurements": "In HSE06, eleven vertical levels in amorphous oxides were 0.9 eV from measured absorption, photoemission and detrapping energies (root mean square), which misses our bar of 0.6, though an absorption also has the attraction that these leave out. The error in a change was 1.2 eV, against 2.1 for predicting none. HSE06's thermodynamic levels in two silicate glasses failed against redox potentials in melts: under 80% of pairs were in order, and changes were worse than predicting none. A melt compensates each charge and these cells don't, and the errors follow the defect's charge, by about 1 eV for each unit.", "definitions": "A level is the Fermi level at which two relaxed charges are equal in energy, whatever barrier lies between them. A vertical level keeps the atoms of its first charge, and has no attraction between electron and hole. Each method's edges are its own highest filled and lowest empty levels of the same cell with nothing added. They can be tail states, and they and the film's own traps can lie on the miscoordinated atoms that a fast quench leaves. U is the level at which a charge gains an electron less that at which it loses one. It is given only at sites where every carrier is on or beside the defect, so its mean needn't be the difference of the mean levels. A carrier counts as spread if under about half of it lies in a sphere of 15 atoms' volume. So small a cell can't hold a shallow, hydrogen-like state. A state with no unpaired electron is spin-restricted. Each method has its own state of each charge, which is the lowest that it found, except that one with a spread carrier has to be 0.7 eV lower to count, and one with a carrier trapped elsewhere 0.5 eV. Charges that weren't tried can be lower, as the film itself can trap further carriers. A bond is any contact within 0.45 Å of the covalent radii's sum that no third atom bridges at over 80°. Formation energies have the Fermi level at the method's own valence edge, and exchange atoms with graphite and O₂ molecules. They leave out what the glass itself gained, where undoing the defect shows a gain. An atom's spin or share is that in its Voronoi cell.", "charges_tried": ["+2", "+1", "0", "−1", "−2"], "site": "1 of 6", "place_angstrom": [6.35, 9.64, 9.93], "bonds_of_the_O_that_was_there_in_r2scan": "Zr at 2.03, Zr at 2.14, Zr at 2.15 Å", "the_host_cells_atoms_by_number_of_bonds_in_r2scan": {"O": {"2": 1, "3": 48, "4": 23}, "Zr": {"5": 1, "6": 12, "7": 23}}, "structure_before_relaxing_made_from_the_r2scan_host": {"lattice_angstrom": [[10.781, -0.243, 0.271], [-0.239, 11.402, 0.036], [0.272, 0.034, 10.858]], "positions_angstrom": {"O1": [11.08, 0.84, 10.55], "O2": [0.97, 1.37, 7.25], "O3": [10.12, 6.13, 8.56], "O4": [5.57, 4.63, 1.1], "O5": [1.54, 9.35, 1.35], "O6": [9.0, 8.12, 9.72], "O7": [5.75, 11.24, 7.45], "O8": [2.54, 5.81, 5.42], "O9": [9.94, 6.13, 0.72], "O10": [10.01, 3.56, 1.99], "O11": [0.52, 10.02, 9.43], "O12": [8.1, 4.27, 5.64], "O13": [11.04, 8.69, 3.85], "O14": [5.45, 4.95, 3.89], "O15": [10.36, 9.97, 7.36], "O16": [4.99, 7.62, 0.93], "O17": [-0.52, 7.84, 6.15], "O18": [5.62, 1.86, 1.36], "O19": [8.41, 4.07, 10.84], "O20": [6.07, 11.73, 3.92], "O21": [2.15, 5.17, 8.2], "O22": [10.06, 2.67, 4.63], "O23": [7.68, 6.67, 6.72], "O24": [0.89, 3.88, 10.21], "O25": [4.41, 1.62, 6.08], "O26": [2.54, 5.73, 0.32], "O27": [3.29, 10.88, 4.7], "O28": [9.12, -0.2, 4.6], "O29": [1.23, 0.35, 2.14], "O30": [2.76, -0.11, 10.47], "O31": [3.28, 3.02, 0.6], "O32": [5.83, 7.79, 3.59], "O33": [5.27, 1.02, 9.83], "O34": [-0.43, 5.56, 4.37], "O35": [0.93, 6.89, 2.11], "O36": [8.14, 5.87, 2.97], "O37": [4.39, 6.22, 8.71], "O38": [1.71, 8.08, 8.19], "O39": [9.53, 9.22, 1.45], "O40": [6.79, 6.54, 9.44], "O41": [3.18, 8.34, 5.77], "O42": [7.19, 1.91, 5.92], "O43": [7.02, 2.24, 8.62], "O44": [8.09, 4.61, 8.17], "O45": [1.83, 4.36, 2.76], "O46": [7.95, 9.43, 6.35], "O47": [5.34, 3.95, 9.29], "O48": [3.11, 2.7, 8.68], "O49": [8.62, 0.52, 7.54], "O50": [9.14, 12.41, 2.06], "O51": [3.34, 8.42, 10.37], "O52": [5.46, 3.86, 6.73], "O53": [7.6, 7.27, 0.99], "O54": [1.35, 13.51, 4.16], "O55": [4.26, 8.84, 8.1], "O56": [7.71, 1.47, 0.09], "O57": [8.6, 8.17, 4.15], "O58": [2.2, 3.26, 6.22], "O59": [4.01, -0.4, 2.04], "O60": [6.9, -1.09, 1.78], "O61": [2.76, 11.06, 7.49], "O62": [4.19, 2.66, 3.62], "O63": [8.66, 10.75, 9.94], "O64": [9.89, 2.33, 8.91], "O65": [3.8, 6.16, 2.57], "O66": [5.17, 6.74, 6.21], "O67": [7.3, 2.79, 3.3], "O68": [0.91, -0.24, 4.74], "O69": [3.38, 8.62, 3.16], "O70": [10.54, 3.9, 6.92], "O71": [5.75, 9.67, 5.21], "Zr72": [6.19, 6.28, 2.16], "Zr73": [4.95, 2.17, 7.93], "Zr74": [7.76, 9.18, 0.33], "Zr75": [7.16, 0.15, 9.12], "Zr76": [3.02, 6.83, 7.28], "Zr77": [8.75, 6.02, 10.06], "Zr78": [9.77, 7.43, 2.54], "Zr79": [0.27, 10.77, 0.55], "Zr80": [10.62, 0.96, 3.77], "Zr81": [2.57, 9.82, 9.11], "Zr82": [2.13, -1.22, 3.24], "Zr83": [5.73, 3.05, 4.8], "Zr84": [5.13, 9.99, 3.16], "Zr85": [10.4, 0.12, 8.64], "Zr86": [6.22, 5.5, 7.68], "Zr87": [3.86, 4.08, 2.33], "Zr88": [1.07, 3.33, 8.03], "Zr89": [9.64, 2.4, 0.26], "Zr90": [5.27, 7.92, 9.79], "Zr91": [7.38, -0.11, 5.74], "Zr92": [3.96, 6.89, 4.46], "Zr93": [7.01, 7.96, 5.35], "Zr94": [8.51, 2.8, 7.26], "Zr95": [2.76, 7.63, 1.37], "Zr96": [10.51, 8.19, 8.39], "Zr97": [3.4, 4.5, 9.7], "Zr98": [1.14, 4.1, 4.72], "Zr99": [0.68, 5.1, 1.08], "Zr100": [4.07, 1.07, 11.47], "Zr101": [4.12, 10.05, 6.43], "Zr102": [8.82, 4.11, 3.72], "Zr103": [6.63, 3.13, 10.69], "Zr104": [2.4, 1.22, 5.74], "Zr105": [7.3, 1.0, 2.21], "Zr106": [9.49, 5.68, 6.56], "Zr107": [9.9, 9.42, 5.4], "C108": [6.35, 9.64, 9.93]}}, "gap_in_hse06_ev": 5.28, "gap_in_r2scan_ev": 4.11, "levels": [{"charges": "+2/+1", "above_valence_edge_in_hse06_ev": 3.2, "below_conduction_edge_in_hse06_ev": 2.08, "above_valence_edge_in_r2scan_ev": 2.39}, {"charges": "+1/0", "above_valence_edge_in_hse06_ev": 3.33, "below_conduction_edge_in_hse06_ev": 1.95, "above_valence_edge_in_r2scan_ev": 2.61, "notes_on_hse06": ["Here neither charge is the lowest anywhere in the gap."]}, {"charges": "0/−1", "above_valence_edge_in_hse06_ev": 3.03, "below_conduction_edge_in_hse06_ev": 2.25, "above_valence_edge_in_r2scan_ev": 2.12, "notes_on_hse06": ["Here neither charge is the lowest anywhere in the gap."]}, {"charges": "−1/−2", "above_valence_edge_in_hse06_ev": 3.08, "below_conduction_edge_in_hse06_ev": 2.2, "above_valence_edge_in_r2scan_ev": 2.3}, {"charges": "+1/−1", "above_valence_edge_in_hse06_ev": 3.18, "below_conduction_edge_in_hse06_ev": 2.1, "above_valence_edge_in_r2scan_ev": 2.36, "notes_on_hse06": ["Here neither charge is the lowest anywhere in the gap."]}, {"charges": "+2/−2", "above_valence_edge_in_hse06_ev": 3.16, "below_conduction_edge_in_hse06_ev": 2.12, "above_valence_edge_in_r2scan_ev": 2.36}], "vertical_levels": [{"from_charge": "+2", "to_charge": "+1", "above_valence_edge_in_hse06_ev": 4.29, "below_conduction_edge_in_hse06_ev": 0.99}, {"from_charge": "+1", "to_charge": "+2", "above_valence_edge_in_hse06_ev": 2.07, "below_conduction_edge_in_hse06_ev": 3.21}, {"from_charge": "+1", "to_charge": "0", "above_valence_edge_in_hse06_ev": 4.66, "below_conduction_edge_in_hse06_ev": 0.62}, {"from_charge": "0", "to_charge": "+1", "above_valence_edge_in_hse06_ev": 1.75, "below_conduction_edge_in_hse06_ev": 3.53}, {"from_charge": "−1", "to_charge": "0", "above_valence_edge_in_hse06_ev": 1.7, "below_conduction_edge_in_hse06_ev": 3.58}, {"from_charge": "−1", "to_charge": "−2", "above_valence_edge_in_hse06_ev": 4.01, "below_conduction_edge_in_hse06_ev": 1.27}, {"from_charge": "−2", "to_charge": "−1", "above_valence_edge_in_hse06_ev": 2.14, "below_conduction_edge_in_hse06_ev": 3.14}], "u_by_charge_in_hse06_ev": {"+1": 0.13, "0": -0.29, "−1": 0.05}, "states_in_hse06": [{"charge": "+2", "unpaired_electrons": 0, "carriers": "on or beside the defect", "lowest_of_the_charges_tried_at_fermi_levels": "below 3.16 eV", "formation_energy_in_r2scan_ev": 3.65, "correction_included_in_hse06_ev": 0.15, "bonds_of_the_added_C": "O at 1.24, Zr at 2.29, Zr at 2.42, Zr at 2.47 Å", "new_bonds_between_anions": ["O55–C108 at 1.24 Å"], "other_minima": [{"uncorrected_energy_over_this_in_hse06_ev": 0.62, "unpaired_electrons": 0}], "unpaired_electrons_tried_in_either_method": [0, 2], "starts": {"HSE06": 2, "r²SCAN": 18}, "largest_force_ev_per_angstrom": 0.028, "relaxed_positions_of_atoms_that_moved_over_0.15_angstrom": {"O4": [5.39, 4.92, 0.88], "O5": [1.57, 9.31, 1.16], "O8": [2.47, 5.99, 5.54], "O11": [0.4, 10.02, 9.56], "O12": [7.97, 4.3, 5.51], "O14": [5.86, 4.73, 3.55], "O16": [4.94, 7.88, 1.35], "O18": [5.63, 2.05, 1.4], "O20": [6.11, 11.57, 3.77], "O25": [4.12, 1.2, 6.38], "O27": [3.02, 10.9, 4.85], "O30": [2.63, 0.05, 10.65], "O36": [8.2, 5.99, 2.83], "O38": [1.71, 8.02, 8.45], "O39": [9.43, 9.11, 1.48], "O40": [6.88, 6.18, 9.32], "O41": [3.37, 8.42, 6.23], "O44": [8.15, 4.54, 7.98], "O50": [9.17, 12.24, 1.92], "O51": [3.59, 8.16, 10.4], "O52": [5.4, 3.71, 6.63], "O53": [7.22, 7.17, 0.65], "O54": [1.25, 13.6, 4.02], "O55": [5.54, 8.83, 8.66], "O60": [6.83, -1.1, 1.52], "O61": [3.18, 10.51, 8.2], "O62": [4.18, 2.78, 3.82], "O65": [3.85, 6.14, 2.83], "O66": [5.25, 6.62, 6.09], "O67": [7.51, 2.61, 3.25], "O68": [0.79, -0.12, 4.7], "O69": [3.28, 8.67, 3.31], "Zr75": [7.27, 0.3, 9.08], "Zr76": [2.89, 6.76, 7.43], "Zr78": [9.87, 7.43, 2.66], "Zr79": [0.03, 10.91, 0.62], "Zr81": [2.43, 9.63, 9.73], "Zr83": [5.92, 3.1, 4.72], "Zr84": [5.18, 9.85, 3.01], "Zr86": [6.22, 5.39, 7.54], "Zr90": [5.54, 7.35, 10.24], "Zr92": [3.87, 7.11, 4.64], "Zr101": [4.1, 10.36, 6.51], "Zr104": [2.25, 1.3, 5.57], "C108": [6.26, 9.39, 9.49]}}, {"charge": "+1", "unpaired_electrons": 1, "carriers": "on or beside the defect", "formation_energy_in_r2scan_ev": 6.04, "correction_included_in_hse06_ev": -0.01, "bonds_of_the_added_C": "O at 1.31, Zr at 2.21, Zr at 2.22, Zr at 2.42 Å", "new_bonds_between_anions": ["O55–C108 at 1.31 Å"], "atoms_with_most_spin": [{"atom": "C108", "spin": 0.51}, {"atom": "O55", "spin": 0.21, "from_the_added_atom_angstrom": 1.3, "bonds": "C at 1.31, Zr at 2.13 Å"}], "unpaired_electrons_tried_in_either_method": [1, 3], "starts": {"HSE06": 1, "r²SCAN": 22}, "largest_force_ev_per_angstrom": 0.019, "relaxed_positions_of_atoms_that_moved_over_0.15_angstrom": {"O4": [5.42, 4.82, 0.94], "O5": [1.55, 9.31, 1.16], "O8": [2.48, 5.98, 5.54], "O11": [0.42, 10.02, 9.56], "O12": [8.0, 4.29, 5.53], "O14": [5.88, 4.73, 3.59], "O16": [4.89, 7.78, 1.31], "O18": [5.63, 2.0, 1.44], "O25": [4.15, 1.21, 6.38], "O27": [3.06, 10.86, 4.86], "O30": [2.68, 0.04, 10.65], "O36": [8.2, 6.0, 2.82], "O38": [1.71, 8.02, 8.44], "O39": [9.4, 9.11, 1.45], "O40": [6.85, 6.2, 9.31], "O41": [3.41, 8.4, 6.24], "O44": [8.16, 4.55, 8.0], "O50": [9.18, 12.24, 1.94], "O51": [3.51, 8.13, 10.39], "O52": [5.42, 3.7, 6.64], "O53": [7.19, 7.16, 0.63], "O54": [1.28, 13.57, 4.04], "O55": [5.44, 8.93, 8.66], "O61": [3.02, 10.57, 8.12], "O62": [4.18, 2.77, 3.83], "O65": [3.85, 6.11, 2.85], "O66": [5.3, 6.6, 6.04], "O67": [7.53, 2.61, 3.27], "O69": [3.28, 8.66, 3.32], "Zr74": [7.65, 9.16, 0.16], "Zr75": [7.28, 0.28, 9.12], "Zr76": [2.87, 6.75, 7.44], "Zr79": [-0.02, 10.87, 0.63], "Zr81": [2.44, 9.65, 9.72], "Zr83": [5.94, 3.07, 4.71], "Zr86": [6.24, 5.41, 7.54], "Zr90": [5.51, 7.44, 10.18], "Zr92": [3.89, 7.1, 4.64], "Zr101": [4.12, 10.35, 6.56], "Zr104": [2.28, 1.28, 5.6], "C108": [6.28, 9.42, 9.54]}}, {"charge": "0", "unpaired_electrons": 0, "carriers": "on or beside the defect", "formation_energy_in_r2scan_ev": 8.65, "bonds_of_the_added_C": "O at 1.43, Zr at 2.10, Zr at 2.19, Zr at 2.25 Å", "new_bonds_between_anions": ["O16–C108 at 1.42 Å"], "other_minima": [{"uncorrected_energy_over_this_in_hse06_ev": 0.39, "unpaired_electrons": 2}], "unpaired_electrons_tried_in_either_method": [0, 2], "starts": {"HSE06": 2, "r²SCAN": 21}, "largest_force_ev_per_angstrom": 0.02, "relaxed_positions_of_atoms_that_moved_over_0.15_angstrom": {"O16": [5.47, 8.9, 0.54], "O33": [5.22, 1.25, 9.8], "O49": [8.66, 0.58, 7.41], "O51": [3.38, 8.26, 10.4], "O53": [7.42, 7.15, 0.93], "O60": [7.13, -1.0, 1.97], "O65": [4.02, 6.32, 2.34], "Zr72": [6.4, 6.09, 2.3], "Zr75": [6.97, 0.05, 9.19], "Zr90": [5.22, 7.94, 9.59], "C108": [5.92, 9.87, 10.35]}}, {"charge": "−1", "unpaired_electrons": 1, "carriers": "on or beside the defect", "formation_energy_in_r2scan_ev": 10.77, "correction_included_in_hse06_ev": 0.08, "bonds_of_the_added_C": "Zr at 2.12, Zr at 2.19, Zr at 2.21 Å", "atoms_with_most_spin": [{"atom": "C108", "spin": 0.74}], "unpaired_electrons_tried_in_either_method": [1], "starts": {"HSE06": 1, "r²SCAN": 17}, "largest_force_ev_per_angstrom": 0.034, "relaxed_positions_of_atoms_that_moved_over_0.15_angstrom": {"O33": [5.28, 1.2, 9.83], "O51": [3.24, 8.29, 10.37], "C108": [6.12, 9.76, 10.08]}}, {"charge": "−2", "unpaired_electrons": 0, "lowest_of_the_charges_tried_at_fermi_levels": "above 3.16 eV", "formation_energy_in_r2scan_ev": 13.07, "correction_included_in_hse06_ev": 0.32, "bonds_of_the_added_C": "Zr at 2.05, Zr at 2.08, Zr at 2.09 Å", "unpaired_electrons_tried_in_either_method": [0], "starts": {"HSE06": 1, "r²SCAN": 8}, "largest_force_ev_per_angstrom": 0.031, "relaxed_positions_of_atoms_that_moved_over_0.15_angstrom": {"O16": [4.89, 7.43, 0.95], "O33": [5.27, 1.19, 9.81], "O60": [6.98, -1.08, 1.94], "Zr74": [7.64, 9.23, 0.25], "C108": [6.15, 9.76, 10.1]}}]}